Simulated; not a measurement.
{"formula": "Mn3Co", "space_group": "I4/mmm", "property": "relaxed structure and formation energy", "method": {"name": "r²SCAN", "program": "dft", "known_error": "On magnetic metals in our tests, it missed measured formation enthalpies by 0.08 eV per atom and volumes by 2% on average. Its competing phases and elements may have used one too. Put on one zero, their energies agreed within 0.13 meV per atom in nine of ten, but about one magnetic run in fifty ended in another state."}, "notes": ["A learned potential took the relaxation's first steps, and DFT finished it. No distortion of lower symmetry was looked for, except any that an order of spins or orbitals brings, so the crystal may be unstable against one.", "The hull is built from a list of measured and predicted phases of these elements, in the same method. Most of those were relaxed by a learned potential and then loosely by DFT, which in a few left the potential's cell as it was.", "In our tests the cohesive energies of 22 transition metals missed by 0.4 eV per atom on average, and a compound carries its elements' errors in proportion.", "The states at the Fermi level are averaged over about 0.1 eV.", "A label such as Mn1 counts that element's sites, in the structure's order.", "The formation energy is relative to antiferromagnetic δ-Mn (lower in r²SCAN than its usual form) and ferromagnetic fcc Co (lower in r²SCAN than its usual form).", "r²SCAN puts the magnetic metals Cr, Fe and Co too low in energy beside many of their compounds, so one that has been made can seem unstable, most of all where that element is among its competing phases. In our tests, the formation energies of CoSb, Co₂P, Zr₂Co, HfCo₂, FeGe, FeSi and Cr₃Si lay about 0.1 to 0.2 eV per atom above measured ones, but those of Pt's alloys with Cr or Fe (CrPt₃, FePt, FePt₃ and Fe₃Pt) lay about as far below.", "r²SCAN can give a metal moments that are too large, or that the real one lacks, and can choose the wrong order.", "r²SCAN's large moments on Mn made several metals' volumes over 5% too large in our tests."], "caution": "Some of these results are doubtful; see the notes after them.", "values": {"formation_energy_eV_per_atom": -0.1, "energy_above_hull_meV_per_atom": 71, "cohesive_energy_eV_per_atom": 3.7, "band_gap_eV": 0.0, "states_at_fermi_level_per_eV_per_atom": 0.45, "unenhanced_sommerfeld_coefficient_mJ_per_K2_per_mol_of_atoms": 1.05, "density_g_per_cm3": 7.16, "volume_Å3_per_atom": 12.96, "magnetic_order": "ferrimagnetic", "kind_of_order_is_decided_in_this_method": true, "net_moment_μB_per_formula_unit": 4.89, "dimensions_of_bonding": 3, "is_polar": false, "nearest_neighbours_Å": {"Mn–Mn": 2.53, "Mn–Co": 2.56}, "neighbours": {"Mn1": "4 Co at 2.56 Å and 8 Mn (4 at 2.61 and 4 at 2.85 Å)", "Mn2": "8 Mn (4 at 2.53 and 4 at 2.85 Å) and 4 Co at 2.58 Å", "Mn3": "8 Mn (4 at 2.53 and 4 at 2.61 Å) and 4 Co at 2.86 Å", "Co": "12 Mn (4 at 2.56, 4 at 2.58 and 4 at 2.86 Å)"}, "shortest_distances_of_other_pairs_Å": {"Co–Co": 3.13}, "lowest_mixture_of_other_formulas": [{"formula": "Mn2Co", "space_group": "I4/mmm", "share_of_atoms": 0.75, "formation_energy_eV_per_atom": -0.227, "structure_is_from": "our own calculations"}, {"formula": "Mn", "share_of_atoms": 0.25}], "energy_above_that_mixture_meV_per_atom": 71}, "structure": {"cell": {"a": 4.038, "c": 12.724}, "sites": [["Mn", "4c", 0, 0.5, 0], ["Mn", "4d", 0, 0.5, 0.25], ["Mn", "4e", 0, 0, 0.1302], ["Co", "4e", 0, 0, 0.3769]], "relaxed_in": "r²SCAN", "before_relaxation": {"source": "a calculated one from the Alexandria database", "space_group": "I4/mmm", "cell": {"a": 3.559, "c": 14.105}, "sites": [["Mn", "4c", 0, 0.5, 0], ["Mn", "4d", 0, 0.5, 0.25], ["Mn", "4e", 0, 0, 0.1242], ["Co", "4e", 0, 0, 0.3748]]}}, "notes_on_the_results": {"notes": ["The crystal's relaxation moved far from the starting structure.", "Another structure of this formula, one from the Materials Project in space group Cmcm, lies 7 meV per atom below the crystal. That structure has a formation energy of −0.106 eV per atom and 12.9 Å³ per atom, and is listed with 8 atoms in its primitive cell. On its own mesh of k-points, that structure's gap is zero in r²SCAN."]}, "run_times": {"relaxation_and_ground_state": ["The learned potential PET-OMat, first guess at the structure, which DFT may not use (8 atoms): 11 s on 4 vCPUs (AMD EPYC).", "r²SCAN single point, 28 runs (8 atoms, spin-polarised): from 9 s (100 k-points) to 43 s (400 k-points, light settings) on 4 vCPUs (AMD EPYC), summing to 10 min.", "r²SCAN single point, 12 runs (16 atoms, 200 k-points, spin-polarised, light settings): 9 to 30 s each on 16 vCPUs (AMD EPYC), summing to 3.1 min.", "r²SCAN relaxation, 5 runs (spin-polarised): from 11 s (8 atoms, 400 k-points, 6 steps) to 41 s (16 atoms, 200 k-points, 14 steps) on 16 vCPUs (AMD EPYC), summing to 1.9 min.", "r²SCAN single point, 15 runs (8 atoms, spin-polarised, light settings): from 55 s to 5.5 min (both of those: 400 k-points) on 4 vCPUs (AMD EPYC), summing to 50 min.", "r²SCAN single point, 9 runs (8 atoms, 400 k-points, spin-polarised, light settings): 73 s to 1.8 min each on 16 vCPUs (AMD EPYC), summing to 13 min.", "r²SCAN single point, with its SCF unconverged, 8 runs (8 atoms, 400 k-points, spin-polarised, light settings): 3.9 to 7.5 min each on 4 vCPUs (AMD EPYC), summing to 50 min.", "r²SCAN single point with band energies (8 atoms, 864 k-points, bands at 184 k-points, spin-polarised): 18 s on 16 vCPUs (AMD EPYC).", "Together these used 12 vCPU-hours."]}}